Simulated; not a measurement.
{"formula": "CrMnFeGa", "space_group": "F-43m", "property": "plasma frequency and Fermi velocity", "method": {"name": "r²SCAN", "program": "The DFT code and BoltzTraP2 26.3.1", "known_error": "In our tests on 28 metals, its plasma frequencies missed the measured ones by 13% in the median and were mostly too high, most of all in the magnets Fe and FeSn, at 1.7 and 2.6 times the measured."}, "notes": ["BoltzTraP2 interpolated the bands from 145 irreducible k-points. The sums over the Fermi surface are at 300 K, without spin–orbit coupling. The plasma frequency is Drude's, unscreened. All electrons are taken to have one mean free path λ, which isn't calculated. Correlations that make electrons heavier are left out.", "These are the figures of the magnetic order that is given, and can change much with that order.", "The remaining notes are on the crystal's structure and ground state.", "r²SCAN puts the magnetic metals Cr, Fe and Co too low in energy beside many of their compounds, so one that has been made can seem unstable, most of all where that element is among its competing phases.", "r²SCAN can give a metal moments that are too large, or that the real one lacks, and can choose the wrong order."], "values": {"plasma_frequency_eV": 2.92, "rms_fermi_velocity_1e5_m_per_s": 2.57, "resistivity_times_mean_free_path_1e-16_ohm_m2": 17.7, "spin_polarisation_of_current_percent": 87}, "structure": {"cell": {"a": 5.895}, "sites": [["Cr", "4a", 0, 0, 0], ["Mn", "4c", 0.25, 0.25, 0.25], ["Fe", "4b", 0.5, 0.5, 0.5], ["Ga", "4d", 0.75, 0.75, 0.75]], "relaxed_in": "r²SCAN", "starting_structure": "a calculated one from the Alexandria database"}, "ground_state": {"method": "r²SCAN", "program": "dft", "energy_above_hull_meV_per_atom": 98, "magnetic_order": "ferrimagnetic"}, "notes_on_the_results": {"notes": ["The mean plasma frequency is 2.82 eV for the spin of the positive moments and 0.74 eV for the spin of the negative moments, which add in squares. In these sums the two spins have 0.61 and 0.03 states per eV and atom, with root-mean-square velocities of 2.54 and 3.17 × 10⁵ m/s. With one relaxation time, the current's spin polarisation is 87%, in favour of the spin of the positive moments."]}, "run_times": {"this_property": ["r²SCAN single point with band energies, 3 runs (4 atoms, 16×16×16 k-mesh, spin-polarised): from 35 s (bands at 56 k-points) to 52 s (bands at 320 k-points) on 4 vCPUs (Intel Xeon), summing to 2.0 min.", "BoltzTraP2, band interpolation and Boltzmann transport, 2 runs (4 atoms, 6 bands): 8 s (56 irreducible k-points) and 8 s (145 irreducible k-points) on 4 vCPUs (AMD EPYC).", "Together these used 9.3 vCPU-minutes."]}}